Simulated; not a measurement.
{"title": "A matched pair for the selective deposition of HfO₂: Hf(NMe₂)₄, with SiMe₃(NMe₂) as the inhibitor, on H-terminated SiGe and on HfO₂", "precursor": "Hf(NMe₂)₄ [tetrakis(dimethylamido)hafnium]", "inhibitor": "SiMe₃(NMe₂) [(dimethylamino)trimethylsilane]", "co-reactant": "H₂O [water]", "series": ["Selective deposition: Hf(NMe₂)₄ [tetrakis(dimethylamido)hafnium], after SiMe₃(NMe₂) [(dimethylamino)trimethylsilane], on two surfaces. The first is each member in turn, and the second is amorphous HfO₂ with 6.7 OH per nm²"], "method": "Plane-wave PAW DFT, on periodic slabs. Learned potentials quenched any glass and proposed the poses and paths, and r²SCAN+rVV10 refined the lowest, so it gives the structures, bond lengths and charges. The other functionals' energies are single points on those structures, with hybrids only where the slab has a gap. A lower pose or path may exist, and only a few sorts of first reaction were searched. On a layer those were up to three sorts at what is left of the surface, and one attack on the inhibitor.", "known_errors": "Such calculations failed our test of whether they predict a measured selectivity. A kinetic rule, which we fixed beforehand, turned their energies into a call of growth on one surface, on the other, or with no selectivity. It was right for 22 of 50 published cases (44%), where always saying “no selectivity” is right for 25. Of the 25 selective cases it got 6 and had 3 backwards, and it called 9 of the other 25 selective. Where all the functionals agreed it was right for 19 of 38. On 24 further cases it got 11, as does that same guess. This tests the slabs, the energies and that rule together, and says nothing of any one energy's accuracy. The simpler comparisons of rates that are given here weren't tested themselves, and neither they nor the methods' agreement should be read as a forecast of whether or where a film grows. Each surface is one small, ideal patch, which is taken to stay as it is. A rate is that of the most reactive site that was found, however scarce, so a face with few such sites can seem as reactive as one with many. Steps, grain boundaries, dirt, later reactions, the precursor's decomposition in the gas and the growth of nuclei are left out, so a ratio of first steps' rates isn't a film's selectivity. This method's transition states missed our check against measurements: r²SCAN+rVV10 put 18 of 19, mostly of small molecules on silicon and metals, lower against the gas than experiments do, and was off by 0.38 eV on average (76% of their mean size, or 3.7 decades in a rate at 250 °C), and rev-vdW-DF2 by 0.30 eV (59%). A second check judged r²SCAN+rVV10's mean errors by pass marks that we fixed beforehand. Its measurements are mostly of small molecules, and its desorptions mostly of weakly bound ones, near 200 K. The 55 free-energy barriers to desorption from metals were 22% off, mostly too high, which passes, but is no better than guessing one value for all (rev-vdW-DF2 was 30% off, mostly too low, and misses). Without Au and Ag r²SCAN+rVV10's error is 32%, which would miss. The 31 on bare oxides and graphite were 18% off, which passes (rev-vdW-DF2 was 29% off, and misses). The 20 prefactors of desorption were 1.5 decades off, mostly too high, which only just passes, but is no better than guessing one value for all. The 16 free-energy barriers to a first reaction on metals were 26% off, mostly too low, which misses (rev-vdW-DF2 was 26% off, mostly too low, and misses). The 14 free-energy barriers to a layer's decomposition on metals were 51% off, mostly too high, which misses, and is no better than guessing one value for all (rev-vdW-DF2 was 50% off, and misses). The worst was four times too high, in a perfect layer that left its fragments no free site, and 3 more layers gave no value. The 10 chances that a precursor reacts at a collision were 4.2 decades off, too high in 8, which misses, and is no better than guessing one value for all (rev-vdW-DF2 was 4.0 decades off, too high in 8, and misses). About half of those references are our estimates from the dose that saturates a face, whereas the calculation is for its best site. The 12 chances that H₂ or CH₄ reacts at a collision with a metal were 1.6 decades off, too high in 12, which passes (rev-vdW-DF2 was 1.0 decades off, too high in 10, and passes). The 43 full layers' densities were 27% off, which misses. On metals the outcome was right for 42 of 43 molecules that react on heating, and 18 of 27 that leave whole, which misses. Another 5 of its slowest cases hadn't ended. No rate was checked for a precursor of Mo, Ru or Hf, on a native oxide, or for any precursor on a layer. Our H-terminated SiGe(100) is taken to keep all its H, but a dimer's loss of H₂ costs only 1.7 eV on average in r²SCAN+rVV10. So a hot face has some bare dimers, whose reactions are left out, and can outweigh those that are given.", "definitions": "Energies are electronic ones, in eV, with no zero-point term. A binding energy, a top and a reaction energy count from the surface and the molecule apart, and are negative where they lie lower. A reaction's top is its highest saddle, or what stands in for one, and its products may lie higher still. Its barrier is that top above the whole molecule's bound state, as it's given. No barrier was searched between that state and the gas or a path's start, so the desorption barrier is taken as the binding's size. A reaction's values are those of the site where its path was followed, and its product may lie lower at another. A table of the fastest reaction's rates takes each method's own fastest at each temperature. But on a layer each reaction's way in from the gas was followed too, and gives the top where it's the harder step. A layer's loss counts from the intact layer, with any co-reactant apart. It's that of one of the better-held molecules, so a weaker one may go sooner, and the last ones later. A method that has no value for it is given r²SCAN+rVV10's in the fates. Those and the uptakes are a freshly dosed layer's, before any co-reactant. A star marks what is bound to the surface, and ·H a molecule or ligand that has taken up a hydrogen.", "rates": {"about": "Rates are by transition-state theory, from each named method's energies on r²SCAN+rVV10's structures, with a value for each temperature. The spread is the range of the methods' logarithms. rev-vdW-DF2 and optB88-vdW are close kin, so their agreement shows little. Gases are ideal, with their translation, rigid rotation, symmetry number and spin. Calculated vibrations are r²SCAN+rVV10's harmonic ones, of the whole molecule and of the surface's light atoms that it engages. A small imaginary one counts as real, and any under 50 cm⁻¹ is raised to that. Estimated vibrations come from a rule of ours, which turns a gas's rigid motions into soft vibrations and is fitted to calculated ones, so their prefactors are only typical ones. On 919 calculated states, most of them outside that fit, it misses the free energy's thermal part by 12% on average (about 13-fold in a rate at 280 °C), and by far more with bulky ligands, so it's shifted to match a like calculated state where there is one. For a bulky precursor that is bonded or reacting on an insulator's layer, that shift instead comes from fits of ours to how tightly its structure is held, made on about 4,000 calculated states. With each face left out in turn, they miss those states' thermal part by 5% on average (about threefold in a rate at 250 °C). They're less sure in the most crowded states, and at a top that is no saddle. Every site is taken to cover 0.2 nm², to match the calculated one, to ignore its neighbours and to trap each molecule that strikes it while it's empty. Desorption follows from that by detailed balance. “At once” marks a constant over kT/h, about 10¹³ s⁻¹, where this theory fails and no spread is given. A reaction's rate is how fast an unreacted site is converted for good, if that were its only reaction. A product can fall back until its by-product leaves, or until a further step uses it up, which is assumed to take a second. Only the time that a site spends unreacted is counted, so a rate can exceed that step's. A layer's group that leaves as a molecule counts as lost only once it's in the gas. The rate includes the wait for a molecule, so it can't exceed the collisions, and methods that all reach that limit may still differ on the barrier. Tunnelling, other conformers and a weakly bound molecule's free gliding are left out, so the spread isn't the whole error. These are single steps on an ideal face, and not rates of growth.", "celsius": [150, 250, 350], "pressures_Pa": {"precursor": 10, "inhibitor": 100, "co-reactant": 100}}, "surfaces": {"H-terminated SiGe": {"is": "Si₀.₅Ge₀.₅(100)-(2×1), with one H on each dimer atom", "note": "The alloy is one random arrangement, with each layer half Ge and every dimer Si–Ge, whereas Ge gathers at a real face.", "slab's_band_edges_from_the_vacuum_eV": {"r²SCAN+rVV10": {"highest_filled": -5.06, "lowest_empty": -3.38}, "HSE06-D3(BJ)": {"highest_filled": -5.27, "lowest_empty": -3.2}}}, "HfO₂": {"is": "amorphous HfO₂ with 6.7 OH per nm²", "note": "This is one patch of 1.2 nm² of one glass, whose sites differ from each other and from other patches'.", "slab's_band_edges_from_the_vacuum_eV": {"r²SCAN+rVV10": {"highest_filled": -5.69, "lowest_empty": -1.4}, "HSE06-D3(BJ)": {"highest_filled": -6.39, "lowest_empty": -1.07}}}}, "precursor_on_the_clean_surfaces": {"H-terminated SiGe": {"whole_molecule": {"held_by": "no bond or hydrogen bond, going by distances", "shortest_distances_Å": {"its Hf to the face's H": 3.1}, "binding_energy_eV": {"r²SCAN+rVV10": -0.69, "rev-vdW-DF2": -0.63, "optB88-vdW": -0.87, "HSE06-D3(BJ)": -0.83, "ωB97M-V": -0.81, "spread": "0.24 eV (35%)"}, "vibrations": "calculated", "desorption": {"log10_rate_constant_per_second": {"r²SCAN+rVV10": [11.9, "at once", "at once"], "rev-vdW-DF2": [12.6, "at once", "at once"], "optB88-vdW": [9.8, 11.6, 12.7], "HSE06-D3(BJ)": [10.2, 11.9, 13.0], "ωB97M-V": [10.5, 12.1, "at once"], "spread": [2.8, null, null]}}}, "fastest_reaction_by_r²SCAN+rVV10_at_250_C": {"equation": "Ge–H* + Hf(NMe₂)₄ → Ge–Hf(NMe₂)₃* + HNMe₂", "sort": "exchange of its NMe₂ with the face's Ge–H", "lengths_at_its_top_Å": {"Ge–H, parting": 1.76, "H–N, forming": 1.43, "Hf–Ge, forming": 4.36}, "the_same_with_the_product_settled_to_a_lower_form_which_the_rates_do_not_use_eV": {"r²SCAN+rVV10": -0.46, "rev-vdW-DF2": -0.45, "optB88-vdW": -0.59, "HSE06-D3(BJ)": -0.74, "ωB97M-V": -0.55, "spread": "0.29 eV (63%)"}, "desorption_barrier_of_the_by_product_eV": {"r²SCAN+rVV10": 0.73, "rev-vdW-DF2": 0.64, "optB88-vdW": 0.73, "HSE06-D3(BJ)": 0.62, "ωB97M-V": 0.73, "spread": "0.11 eV (15%)"}, "vibrations": "calculated"}, "other_reactions": [{"equation": "Si–H* + Hf(NMe₂)₄ → Si–Hf(NMe₂)₃* + HNMe₂", "doubts": ["Some of these results are doubtful; see the notes after them."], "notes_on_the_results": {"doubts": ["Another proposed path, which might be lower, came to nothing in DFT."]}}, {"equation": "Si–H* + Hf(NMe₂)₄ → Si–NMe₂* + HfH(NMe₂)₃", "doubts": ["Its top is the highest structure on the lowest way through all that DFT's search calculated, and may be no true saddle.", "Some of these results are doubtful; see the notes after them."], "notes_on_the_results": {"doubts": ["A stretch of that way, between two like minima, has no located saddle, and a higher one may lie there."]}}]}, "HfO₂": {"cell": "1.19 nm², 105 atoms before the gas, 1×1 k-points and 540 eV", "doubts": ["Some of these results are doubtful; see the notes after them."], "whole_molecule": {"held_by": "1 bond between its Hf and the face's O, 1 bond between its N and the face's Hf and 1 hydrogen bond between its N and the face's H", "shortest_distances_Å": {"its Hf to the face's O": 2.13, "its N to the face's Hf": 2.33, "its N to the face's H": 1.88}, "its_most_stretched_bond": "Hf–N, by 11%", "bader_charge_of_the_bound_molecule_e": 0.07, "binding_energy_eV": {"r²SCAN+rVV10": -2.19, "rev-vdW-DF2": -1.83, "optB88-vdW": -2.14, "HSE06-D3(BJ)": -2.18, "ωB97M-V": -2.24, "spread": "0.41 eV (19%)"}, "vibrations": "calculated", "desorption": {"log10_rate_constant_per_second": {"r²SCAN+rVV10": [-2.5, 2.2, 5.5], "rev-vdW-DF2": [1.7, 5.7, 8.3], "optB88-vdW": [-1.9, 2.7, 5.9], "HSE06-D3(BJ)": [-2.4, 2.3, 5.5], "ωB97M-V": [-3.2, 1.7, 5.0], "spread": [4.9, 4.0, 3.3]}}}, "fastest_reaction_by_r²SCAN+rVV10_at_250_C": {"equation": "O–H* + Hf(NMe₂)₄ → O–Hf(NMe₂)₃* + HNMe₂", "doubts": ["Some of these results are doubtful; see the notes after them."], "sort": "exchange of its NMe₂ with the face's O–H", "lengths_at_its_top_Å": {"O–H, parting": 1.1, "H–N, forming": 1.5, "Hf–O, forming": 2.56}, "desorption_barrier_of_the_by_product_eV": {"r²SCAN+rVV10": 1.08, "rev-vdW-DF2": 0.94, "optB88-vdW": 1.08, "HSE06-D3(BJ)": 0.92, "ωB97M-V": 1.17, "spread": "0.25 eV (23%)"}, "vibrations": "calculated and estimated", "notes_on_the_results": {"doubts": ["Another proposed path, which might be lower, came to nothing in DFT."]}}, "other_reactions": [{"equation": "Hf(NMe₂)₄ → HfC₈H₂₄N₄(H)*, with what it took from the face in brackets", "no_result": "DFT followed it, but its top, its product or its rate was unsound, so its values are left out. As calculated it wasn't clearly faster than those that are given, though it might be."}, {"equation": "Hf(NMe₂)₄ → Hf(NMe₂)₃* + NMe₂*", "no_result": "DFT followed it, but its top, its product or its rate was unsound, so its values are left out. As calculated it wasn't clearly faster than those that are given, though it might be."}], "notes_on_the_results": {"doubts": ["The face has rearranged under the bound molecule, in that 1 of its Hf–O bonds parted. The binding includes that, and no barrier to it was searched for."]}}}, "inhibitor_on_the_clean_surfaces": {"H-terminated SiGe": {"whole_molecule": {"held_by": "no bond or hydrogen bond, going by distances", "shortest_distances_Å": {"its N to the face's H": 2.22}, "binding_energy_eV": {"r²SCAN+rVV10": -0.46, "rev-vdW-DF2": -0.46, "optB88-vdW": -0.62, "HSE06-D3(BJ)": -0.59, "ωB97M-V": -0.54, "spread": "0.16 eV (35%)"}, "vibrations": "calculated", "desorption": {"log10_rate_constant_per_second": {"r²SCAN+rVV10": [12.6, "at once", "at once"], "rev-vdW-DF2": [12.6, "at once", "at once"], "optB88-vdW": [10.7, 11.9, 12.7], "HSE06-D3(BJ)": [11.1, 12.2, 12.9], "ωB97M-V": [11.7, 12.7, "at once"], "spread": [1.9, null, null]}}}, "fastest_reaction_by_r²SCAN+rVV10_at_250_C": {"equation": "Ge–H* + SiMe₃(NMe₂) → Ge–SiMe₃* + HNMe₂", "sort": "exchange of its NMe₂ with the face's Ge–H", "lengths_at_its_top_Å": {"Ge–H, parting": 2.42, "H–N, forming": 1.02, "Si–Ge, forming": 2.82}, "reaction_energy_with_the_by_product_in_the_gas_eV": {"r²SCAN+rVV10": -0.07, "rev-vdW-DF2": -0.12, "optB88-vdW": -0.18, "HSE06-D3(BJ)": -0.32, "ωB97M-V": -0.08, "spread": "0.25 eV"}, "desorption_barrier_of_the_by_product_eV": {"r²SCAN+rVV10": 0.31, "rev-vdW-DF2": 0.3, "optB88-vdW": 0.4, "HSE06-D3(BJ)": 0.35, "ωB97M-V": 0.35, "spread": "0.10 eV (32%)"}, "vibrations": "calculated", "log10_prefactor_per_second_at_250_C": 11.0}, "other_reactions": [{"equation": "Si–H* + SiMe₃(NMe₂) → Si–SiMe₃* + HNMe₂", "r²SCAN+rVV10": {"reaction_energy_with_the_by_product_in_the_gas_eV": 0.09}}, {"equation": "Si–H* + SiMe₃(NMe₂) → Si–NMe₂* + SiHMe₃", "r²SCAN+rVV10": {"reaction_energy_with_the_by_product_in_the_gas_eV": -0.09}}]}, "HfO₂": {"cell": "1.19 nm², 105 atoms before the gas, 1×1 k-points and 540 eV", "whole_molecule": {"held_by": "1 bond between its N and the face's Hf", "shortest_distances_Å": {"its N to the face's Hf": 2.73}, "its_most_stretched_bond": "Si–N, by 4%", "bader_charge_of_the_bound_molecule_e": 0.02, "binding_energy_eV": {"r²SCAN+rVV10": -1.17, "rev-vdW-DF2": -0.89, "optB88-vdW": -1.18, "HSE06-D3(BJ)": -1.27, "ωB97M-V": -1.31, "spread": "0.42 eV (36%)"}, "vibrations": "calculated", "desorption": {"log10_prefactor_per_second_at_250_C": 19.3, "log10_rate_constant_per_second": {"r²SCAN+rVV10": [6.9, 9.3, 10.9], "rev-vdW-DF2": [10.4, 12.1, "at once"], "optB88-vdW": [6.9, 9.3, 10.9], "HSE06-D3(BJ)": [5.8, 8.4, 10.1], "ωB97M-V": [5.3, 8.0, 9.8], "spread": [5.1, 4.1, null]}}}, "fastest_reaction_by_r²SCAN+rVV10_at_250_C": {"equation": "O–H* + SiMe₃(NMe₂) → O–SiMe₃* + HNMe₂", "sort": "exchange of its NMe₂ with the face's O–H", "lengths_at_its_top_Å": {"O–H, parting": 1.67, "H–N, forming": 1.04, "Si–O, forming": 1.85}, "reaction_energy_with_the_by_product_in_the_gas_eV": {"r²SCAN+rVV10": -0.96, "rev-vdW-DF2": -0.85, "optB88-vdW": -0.94, "HSE06-D3(BJ)": -1.02, "ωB97M-V": -0.95, "spread": "0.17 eV (18%)"}, "desorption_barrier_of_the_by_product_eV": {"r²SCAN+rVV10": 0.95, "rev-vdW-DF2": 0.84, "optB88-vdW": 1.01, "HSE06-D3(BJ)": 0.97, "ωB97M-V": 0.93, "spread": "0.17 eV (18%)"}, "vibrations": "calculated", "log10_prefactor_per_second_at_250_C": 11.8}, "other_reactions": [{"equation": "SiMe₃(NMe₂) → SiMe₃* + NMe₂*, with further changes of bonds", "doubts": ["Some of these results are doubtful; see the notes after them."], "r²SCAN+rVV10": {"reaction_energy_eV": -1.41}, "notes_on_the_results": {"doubts": ["Bonds other than its own changed too, and the energies include that.", "Its reaction energy is that of a lower form of the product, to which no way was calculated."]}}]}}, "inhibitor_layers": {"H-terminated SiGe": {"form": "a layer of SiC₃H₉ from SiMe₃(NMe₂), held by Si–Ge bonds, in place of some of the face's H (SiMe₃(NMe₂) + H* → SiC₃H₉* + C₂H₇N)", "molecules_in_the_cell": 3, "molecules_per_nm2": 2.4, "height_Å": 4.4, "bonds_to_the_face": {"Si–Ge": {"for_each_molecule": 1.0, "mean_Å": 2.4}}, "share_of_the_face_hidden_from_above": 0.74, "widest_opening_from_above_Å": 3.9, "widest_opening_with_one_missing_Å": 4.3, "energy_of_adding_the_first_eV": {"r²SCAN+rVV10": -0.08, "rev-vdW-DF2": -0.14, "optB88-vdW": -0.2, "HSE06-D3(BJ)": -0.33, "ωB97M-V": -0.09, "spread": "0.25 eV"}, "notes_on_the_results": {"doubts": ["By r²SCAN+rVV10 this form wouldn't be taken up in 100 s at 100 Pa and then stay for a second, between 100 and 300 °C, so the layer may not form."]}}, "HfO₂": {"height_Å": 3.5, "bonds_to_the_face": {"Si–O": {"for_each_molecule": 1.0, "mean_Å": 1.66}}, "share_of_the_face_hidden_from_above": 0.76, "widest_opening_from_above_Å": 3.5, "widest_opening_with_one_missing_Å": 5.1, "face's_protons_left_in_the_cell": {"O–H": 5}, "energy_of_adding_the_first_eV": {"r²SCAN+rVV10": -1.02, "rev-vdW-DF2": -0.89, "optB88-vdW": -1.01, "HSE06-D3(BJ)": -1.08, "ωB97M-V": -1.03, "spread": "0.19 eV (19%)"}, "loss_by_heat": {"equation": "C₃H₉OSi* + H* → C₃H₁₀OSi", "note": "In r²SCAN+rVV10 its top is crossed far faster than this, and the rate is set by the escape of what leaves.", "reaction_energy_with_the_by_product_adsorbed_eV": {"r²SCAN+rVV10": 0.79, "rev-vdW-DF2": 0.72, "optB88-vdW": 0.72, "HSE06-D3(BJ)": 0.78, "ωB97M-V": 0.82, "spread": "0.10 eV (13%)"}, "reaction_energy_with_the_by_product_in_the_gas_eV": {"r²SCAN+rVV10": 2.28, "rev-vdW-DF2": 2.02, "optB88-vdW": 2.25, "HSE06-D3(BJ)": 2.31, "ωB97M-V": 2.36, "spread": "0.34 eV (15%)"}, "vibrations": "calculated", "log10_rate_per_molecule_per_second": {"r²SCAN+rVV10": [-7.8, -2.8, 0.5], "rev-vdW-DF2": [-4.7, -0.3, 2.6], "optB88-vdW": [-7.4, 0.8], "HSE06-D3(BJ)": [-8.2, -3.1, 0.3], "ωB97M-V": [-8.7, -3.6, -0.1]}}, "loss_by_H₂O": {"equation": "C₃H₉OSi* + H₂O → C₃H₁₀OSi + OH*", "reaction_energy_with_the_by_product_in_the_gas_eV": {"r²SCAN+rVV10": 0.47, "rev-vdW-DF2": 0.45, "optB88-vdW": 0.6, "HSE06-D3(BJ)": 0.62, "ωB97M-V": 0.55, "spread": "0.17 eV (36%)"}, "vibrations": "calculated", "log10_rate_per_molecule_per_second": {"r²SCAN+rVV10": [0.6, 1.0, 1.1], "rev-vdW-DF2": [0.1, 0.3, 0.5], "optB88-vdW": [0.1, 0.5, 0.7], "HSE06-D3(BJ)": [-0.7, -0.3, 0.0], "ωB97M-V": [-0.4, 0.3, 0.5], "spread": [1.3, 1.3, 1.1]}}}}, "precursor_on_a_full_layer": {"H-terminated SiGe": "It wasn't calculated, since this layer isn't shown to stay at any of these temperatures, by any of the methods.", "HfO₂": {"note": "These take the layer as given, though r²SCAN+rVV10 doesn't show it to stay at 350 °C.", "cell": "1.19 nm², with 141 atoms in the slab and its layer, 1×1 k-points and a cutoff of 540 eV", "not_searched": ["The clean face's reaction Hf(NMe₂)₄ → Hf(NMe₂)₃* + NMe₂* wasn't searched here."], "whole_molecule": {"held_by": "no bond or hydrogen bond, going by distances", "shortest_distances_Å": {"its N to an inhibitor's H": 2.48}, "height_of_its_Hf_above_the_undisturbed_layer's_highest_heavy_atom_Å": 0.6, "bader_charge_of_the_bound_molecule_e": 0.01, "binding_energy_eV": {"r²SCAN+rVV10": -0.94, "rev-vdW-DF2": -0.76, "optB88-vdW": -1.22, "HSE06-D3(BJ)": -1.06, "ωB97M-V": -1.1, "spread": "0.46 eV (49%)"}, "vibrations": "estimated", "desorption": {"log10_prefactor_per_second_at_250_C": 19.1, "log10_rate_constant_per_second": {"r²SCAN+rVV10": [9.2, 11.1, 12.4], "rev-vdW-DF2": [11.4, 12.9, "at once"], "optB88-vdW": [5.9, 8.5, 10.1], "HSE06-D3(BJ)": [7.8, 10.0, 11.4], "ωB97M-V": [7.3, 9.6, 11.1], "spread": [5.5, 4.4, null]}}}, "fastest_reaction_by_r²SCAN+rVV10_at_250_C": {"equation": "Hf(NMe₂)₄ → HfC₈H₂₄N₄(H)*, with what it took from the face in brackets", "doubts": ["Some of these results are doubtful; see the notes after them."], "sort": "a reaction in which the face's O–H bond parts", "lengths_at_its_top_Å": {"O–H, parting": 1.2, "N–H, forming": 1.34}, "reaction_energy_eV": {"r²SCAN+rVV10": -0.79, "rev-vdW-DF2": -0.58, "optB88-vdW": -1.09, "HSE06-D3(BJ)": -0.82, "ωB97M-V": -0.91, "spread": "0.51 eV (65%)"}, "vibrations": "calculated and estimated", "log10_prefactor_per_second_at_250_C": 10.8, "notes_on_the_results": {"doubts": ["By r²SCAN+rVV10 at 250 °C its product mostly falls back, so its rate rests on the assumed further step, and would be higher if that is quicker.", "Its product has a HfC₈H₂₅N₄ with no bond to the face or the layer. Whether that would stay wasn't calculated."]}}, "other_reactions": [{"equation": "O–H* + Hf(NMe₂)₄ → O–Hf(NMe₂)₃* + HNMe₂", "doubts": ["Some of these results are doubtful; see the notes after them."], "notes_on_the_results": {"doubts": ["The search drew one of the face's own O atoms 2.1 Å up in the products, and the energies include that. No barrier to that was calculated.", "Other bonds changed too, or an inhibitor was pushed up, and the energies include that."]}}, {"equation": "O–[C₃H₉Si]* + Hf(NMe₂)₄ → O–Hf(NMe₂)₃* + [C₃H₉Si]NMe₂, where the inhibitor's group is in square brackets", "doubts": ["Some of these results are doubtful; see the notes after them."], "notes_on_the_results": {"doubts": ["Its saddle wasn't followed down to the reactants and the products.", "Other bonds changed too, or an inhibitor was pushed up, and the energies include that."]}}]}}, "precursor_on_a_layer_with_one_molecule_missing": {"H-terminated SiGe": "It wasn't calculated, since this layer isn't shown to stay at any of these temperatures, by any of the methods.", "HfO₂": {"note": "These take the layer as given, though r²SCAN+rVV10 doesn't show it to stay at 350 °C.", "cell": "1.19 nm², with 129 atoms in the slab and its layer, 1×1 k-points and a cutoff of 540 eV", "not_searched": ["The clean face's reaction Hf(NMe₂)₄ → Hf(NMe₂)₃* + NMe₂* wasn't searched here."], "whole_molecule": {"held_by": "no bond or hydrogen bond, going by distances", "shortest_distances_Å": {"its H to the face's Hf": 2.69}, "height_of_its_Hf_above_the_undisturbed_layer's_highest_heavy_atom_Å": 0.2, "bader_charge_of_the_bound_molecule_e": 0.01, "binding_energy_eV": {"r²SCAN+rVV10": -1.04, "rev-vdW-DF2": -0.9, "optB88-vdW": -1.33, "HSE06-D3(BJ)": -1.25, "ωB97M-V": -1.15, "spread": "0.43 eV (41%)"}, "vibrations": "estimated", "desorption": {"log10_prefactor_per_second_at_250_C": 19.1, "log10_rate_constant_per_second": {"r²SCAN+rVV10": [8.1, 10.2, 11.6], "rev-vdW-DF2": [9.7, 11.5, 12.7], "optB88-vdW": [4.6, 7.4, 9.3], "HSE06-D3(BJ)": [5.6, 8.2, 9.9], "ωB97M-V": [6.8, 9.1, 10.7], "spread": [5.1, 4.1, 3.4]}}}, "other_reactions": [{"doubts": ["Its top is a structure with a sum of its reacting bonds' lengths held where, in DFT's own scan along that, the force on its spring changed sign.", "Some of these results are doubtful; see the notes after them."], "notes_on_the_results": {"doubts": ["Its top is a constrained structure, and no saddle.", "Other bonds changed too, or an inhibitor was pushed up, and the energies include that."]}}]}}, "comparison": {"about": "These are calculated steps on ideal slabs, and no forecast of whether or where a film grows, even where the methods agree. A rule that we built on such steps called 22 of 50 published cases of selective deposition rightly (44%), where always saying “no selectivity” gets 25. What follows comes from the same states as the rates above. The precursor's uptake is how often an empty site gains it for at least a second. Where the bound molecule stays that long, every collision is assumed to count, less any that a calculated saddle before that state turns back. Otherwise it's the collisions times the chance of its likeliest reaction that leaves its central atom there. It has a range where a product can fall back or carry that atom off, or where the whole molecule, if it ignored its neighbours, would fill most sites but leaves within a second, as the further step that uses that state up takes a second or no time. Where r²SCAN+rVV10 has a by-product leave within that second, its calculated exit is the further step, and gives no range. By our own criterion the inhibitor stays where a lone molecule takes the layer's form within 100 s at 100 Pa, and then can't return to the gas within a second. A form that loses an H to a metal, or an acidic one to a bare metallic nitride's N or a metal's adsorbed O (whose hop to the metal is assumed), stays instead unless it's over 0.2 eV uphill in free energy, with that H adsorbed or gone as H₂ at 0.1 Pa, and always where we lack the H's energy. The layer is then taken to be complete, unless heat removes one of its molecules, or takes one over the top of a scission on a metal (other than a β hydrogen's), within a second, which may only thin it, and the precursor then has no rate. Nor has it where a form that wouldn't last crosses such a top, or loses one of two fragments other than H, sooner than it returns to the gas. Otherwise, where no form stays the surface is taken to be clean, though a few molecules may still break there, and where only another form does, whose layer wasn't calculated, the precursor has no rate. A layer is full by our own cut-off on what a further molecule gains, and a missing molecule's site is as it was before the inhibitor came. Further bonds, cross-links and reactions of a molecule's leftover ligands are left out, and only a few sorts of loss were searched. A form that has given off a by-product is assumed not to return, though on a hydroxylated oxide it might, by taking a neighbouring OH's proton.", "the_inhibitor's_fate": {"H-terminated SiGe": {"r²SCAN+rVV10": ["reacts too slowly to stay", "reacts too slowly to stay", "reacts too slowly to stay"], "rev-vdW-DF2": ["reacts too slowly to stay", "reacts too slowly to stay", "reacts too slowly to stay"], "optB88-vdW": ["reacts too slowly to stay", "reacts too slowly to stay", "reacts too slowly to stay"], "HSE06-D3(BJ)": ["reacts too slowly to stay", "reacts too slowly to stay", "reacts too slowly to stay"], "ωB97M-V": ["reacts too slowly to stay", "reacts too slowly to stay", "reacts too slowly to stay"]}, "HfO₂": {"r²SCAN+rVV10": ["stays", "stays", "thins or decomposes"], "rev-vdW-DF2": ["stays", "stays", "thins or decomposes"], "optB88-vdW": ["stays", "stays", "thins or decomposes"], "HSE06-D3(BJ)": ["stays", "stays", "thins or decomposes"], "ωB97M-V": ["stays", "stays", "stays"]}}, "log10_of_the_precursor's_uptake_on_H-terminated SiGe_over_that_on_HfO₂": {"without the inhibitor": {"r²SCAN+rVV10": [-2.8, -3.5, -4.0], "rev-vdW-DF2": [-3.7, -3.9], "optB88-vdW": [-1.8, -2.5], "HSE06-D3(BJ)": [-1.6, -2.5, -3.1], "ωB97M-V": [-4.4, -4.8, -5.0]}}, "at_250_C": {"the inhibitor": "By r²SCAN+rVV10, on H-terminated SiGe the inhibitor reacts too slowly to stay, and on HfO₂ it stays. On HfO₂ heat removes a better-held molecule of the layer in about 10^3 s (C₃H₉OSi* + H* → C₃H₁₀OSi, +2.3 eV). What that leaves can differ from the calculated gap. On HfO₂ H₂O removes a better-held molecule of the layer in about 10^-1 s (C₃H₉OSi* + H₂O → C₃H₁₀OSi + OH*, +0.5 eV). What that leaves can differ from the calculated gap. On HfO₂ one more molecule would still lower the free energy, by about 0.8 eV, so a real layer is probably denser, and may block better. The film's own surface is like HfO₂, so in this model further doses of the inhibitor would fare on the film as they do there.", "without the inhibitor": "By r²SCAN+rVV10, on H-terminated SiGe the precursor is taken up by reacting (Ge–H* + Hf(NMe₂)₄ → Ge–Hf(NMe₂)₃* + HNMe₂), at about 10^1 s⁻¹. On H-terminated SiGe every H is taken to stay, but some may leave as H₂ at this temperature, and the uptake at the freed atoms, which is left out, could be far faster and so overturn any lead of the other face's. On HfO₂ the precursor is taken up by reacting (O–H* + Hf(NMe₂)₄ → O–Hf(NMe₂)₃* + HNMe₂), at about 10^4 s⁻¹. Its calculated uptake is at least tenfold faster on HfO₂ by all 5 methods. It's over 1 s⁻¹ on both by r²SCAN+rVV10, rev-vdW-DF2, optB88-vdW and HSE06-D3(BJ)."}}, "run_times": {"about": "Measured hours of all the calculations that this pair draws on, most of which other records share. A card is a GPU.", "programs": ["dft", "dft", "PET-MAD-S 1.6.0", "dft-python", "simple-dftd3 1.7"], "r²SCAN+rVV10": {"core_hours": 1154.14}, "rev-vdW-DF2": {"core_hours": 45.28}, "optB88-vdW": {"core_hours": 46.33}, "HSE06-D3(BJ)": {"core_hours": 129.03, "card_hours": 0.42}, "ωB97M-V": {"core_hours": 559.94, "card_hours": 0.9}, "searches, and other runs": {"core_hours": 711.66, "card_hours": 0.55}}}